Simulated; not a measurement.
{"formula": "Ti5Cr", "space_group": "Cmmm", "property": "magnetic moments under pressure", "method": {"name": "r²SCAN, from cells of slightly less and more volume with the shape and atoms relaxed, at 0 K", "program": "dft", "known_error": "In our tests of r²SCAN on three strongly magnetic metals, the net moment's fall with pressure was within 12% of the measured one in two of them, but three times too small in YFe₂, and in 29 crystals whose d ln m/d ln V was 1 or more, another meta-GGA found no magnetic order in half, and typically differed by a factor of two in the rest."}, "notes": ["The remaining notes are on the crystal's structure and ground state.", "r²SCAN puts the magnetic metals Cr, Fe and Co too low in energy beside many of their compounds, so one that has been made can seem unstable, most of all where that element is among its competing phases.", "r²SCAN can give a metal moments that are too large, or that the real one lacks, and can choose the wrong order."], "values": {"log_moment_slope_with_log_volume": 1.09, "hydrostatic_bulk_modulus_GPa": 105}, "structure": {"cell": {"a": 4.59, "b": 13.758, "c": 3.234}, "sites": [["Ti", "2a", 0, 0, 0], ["Ti", "4i", 0, 0.3367, 0], ["Ti", "4j", 0, 0.1655, 0.5], ["Cr", "2c", 0.5, 0, 0.5]], "relaxed_in": "r²SCAN", "starting_structure": "a calculated one from the Alexandria database"}, "ground_state": {"method": "r²SCAN", "program": "dft", "energy_above_hull_meV_per_atom": 56, "magnetic_order": "antiferromagnetic"}, "notes_on_the_results": {"notes": ["With 2% less and more volume (steps of 0.02 in ln V), and the shape and atoms relaxed, in the same magnetic order, the pressure changes by +2.16 and −2.04 GPa, which is a bulk modulus of 105 GPa. Each 1% of volume changes a by 0.33%, b by 0.33% and c by 0.35%.", "The integral of the spin density's size, which is 1.35 μB per atom, changes by −2.32% when squeezed and by +2.04% when stretched, so d ln m/d ln V is 1.09."]}, "run_times": {"this_property": ["r²SCAN relaxation in a fixed cell, 6 runs (12 atoms, 480 k-points, spin-polarised): from 21 s (1 step) to 54 s (3 steps) on 16 vCPUs (AMD EPYC), summing to 3.8 min."]}}